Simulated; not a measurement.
{"series": "Ions by the loss of Et from SnEt₃₋ₙClₙ, in the gas", "what_changes": "the number of Et ligands that Cl replaces, n", "about": "These values are gathered from the members' own records, and the series may have further members that aren't given here. A pair of members is compared in the methods that have both. The methods disagree on it if two put it in opposite orders, each by more than any stated margin, and it's otherwise too close to tell if one is within that margin. Signs are counted likewise. A percentage is null where the mean size is within the margin. Agreement between methods doesn't show that they're right.", "quantities": [{"quantity": "the threshold at 0 K of dissociative attachment, with the electron on what is lost, in eV", "methods_and_checks": ["A threshold is the least energy that an electron has to bring for the parts at rest, with no barrier or resonance calculated, and a negative one means that the step gives out energy. Single points in PySCF, in a triple-zeta basis with diffuse functions (quadruple zeta for CCSD(T)), on ωB97X-D3(BJ) structures, with a shared spin–orbit shift and, unless the value is vertical, zero-point energy. A member may never have been made. Each ion has the lowest form that any start reached. Other isomers weren't searched for, and may lie lower. Thresholds of attachment aren't checked against measurements."], "members": [{"member": "e⁻ + SnEt3 → SnEt2 + C2H5⁻", "ωB97M-V": 1.77, "PBE0-D3(BJ)": 1.91, "r²SCAN-D4": 1.89, "B2GP-PLYP-D3(BJ)": 1.81, "CCSD(T)": 1.77}, {"member": "e⁻ + SnEt2Cl → SnEtCl + C2H5⁻", "ωB97M-V": 1.49, "PBE0-D3(BJ)": 1.65, "r²SCAN-D4": 1.63, "B2GP-PLYP-D3(BJ)": 1.52, "CCSD(T)": 1.48}, {"member": "e⁻ + SnEtCl2 → SnCl2 + C2H5⁻", "ωB97M-V": 1.11, "PBE0-D3(BJ)": 1.27, "r²SCAN-D4": 1.25, "B2GP-PLYP-D3(BJ)": 1.15, "CCSD(T)": 1.08}], "agreement": {"margin": 0.05, "all methods": {"on_each_member's_sign": {"agree": 3, "disagree": 0}, "on_each_pair's_order": {"agree": 3, "disagree": 0}}, "PBE0-D3(BJ) against ωB97M-V": {"on_each_member's_sign": {"agree": 3, "disagree": 0}, "on_each_pair's_order": {"agree": 3, "disagree": 0}, "mean_difference": 0.153, "mean_absolute_difference_as_percent_of_the_mean_size": 10.5, "mean_absolute_difference_in_changes_between_members_as_percent_of_their_mean_size": 3.0}, "r²SCAN-D4 against ωB97M-V": {"on_each_member's_sign": {"agree": 3, "disagree": 0}, "on_each_pair's_order": {"agree": 3, "disagree": 0}, "mean_difference": 0.133, "mean_absolute_difference_as_percent_of_the_mean_size": 9.2, "mean_absolute_difference_in_changes_between_members_as_percent_of_their_mean_size": 3.0}, "B2GP-PLYP-D3(BJ) against ωB97M-V": {"on_each_member's_sign": {"agree": 3, "disagree": 0}, "on_each_pair's_order": {"agree": 3, "disagree": 0}, "mean_difference": 0.0367, "mean_absolute_difference_as_percent_of_the_mean_size": 2.5, "mean_absolute_difference_in_changes_between_members_as_percent_of_their_mean_size": 1.5}, "CCSD(T) against ωB97M-V": {"on_each_member's_sign": {"agree": 3, "disagree": 0}, "on_each_pair's_order": {"agree": 3, "disagree": 0}, "mean_difference": -0.0133, "mean_absolute_difference_as_percent_of_the_mean_size": 0.9, "mean_absolute_difference_in_changes_between_members_as_percent_of_their_mean_size": 4.5}}}, {"quantity": "the threshold at 0 K of dissociative ionisation, in eV", "methods_and_checks": ["A threshold is the least energy that an electron has to bring for the parts at rest, with no barrier or resonance calculated, and a negative one means that the step gives out energy. Single points in PySCF, in a triple-zeta basis with diffuse functions (quadruple zeta for CCSD(T)), on ωB97X-D3(BJ) structures, with a shared spin–orbit shift and, unless the value is vertical, zero-point energy. A member may never have been made. Each ion has the lowest form that any start reached. Other isomers weren't searched for, and may lie lower. The check that follows covers only the members that are marked as within it. On 16 measured thresholds of dissociative ionisation (of halomethanes, three hydrides and three carbonyls), ωB97M-V is off by a mean of 0.25 eV (2.1%), which passes the limit of 3% that was set beforehand, as do its trends."], "members": [{"member": "e⁻ + SnEt3 → SnEt2⁺ + C2H5 + 2 e⁻", "ωB97M-V": 8.9, "PBE0-D3(BJ)": 8.77, "r²SCAN-D4": 8.67, "B2GP-PLYP-D3(BJ)": 8.82, "CCSD(T)": 9.02}, {"member": "e⁻ + SnEt2Cl → SnEtCl⁺ + C2H5 + 2 e⁻", "ωB97M-V": 9.36, "PBE0-D3(BJ)": 9.24, "r²SCAN-D4": 9.08, "B2GP-PLYP-D3(BJ)": 9.26, "CCSD(T)": 9.45}, {"member": "e⁻ + SnEtCl2 → SnCl2⁺ + C2H5 + 2 e⁻", "ωB97M-V": 10.81, "PBE0-D3(BJ)": 10.73, "r²SCAN-D4": 10.63, "B2GP-PLYP-D3(BJ)": 10.78, "CCSD(T)": 10.86}], "agreement": {"margin": 0.05, "all methods": {"on_each_member's_sign": {"agree": 3, "disagree": 0}, "on_each_pair's_order": {"agree": 3, "disagree": 0}}, "PBE0-D3(BJ) against ωB97M-V": {"on_each_member's_sign": {"agree": 3, "disagree": 0}, "on_each_pair's_order": {"agree": 3, "disagree": 0}, "mean_difference": -0.11, "mean_absolute_difference_as_percent_of_the_mean_size": 1.1, "mean_absolute_difference_in_changes_between_members_as_percent_of_their_mean_size": 2.6}, "r²SCAN-D4 against ωB97M-V": {"on_each_member's_sign": {"agree": 3, "disagree": 0}, "on_each_pair's_order": {"agree": 3, "disagree": 0}, "mean_difference": -0.23, "mean_absolute_difference_as_percent_of_the_mean_size": 2.4, "mean_absolute_difference_in_changes_between_members_as_percent_of_their_mean_size": 5.2}, "B2GP-PLYP-D3(BJ) against ωB97M-V": {"on_each_member's_sign": {"agree": 3, "disagree": 0}, "on_each_pair's_order": {"agree": 3, "disagree": 0}, "mean_difference": -0.07, "mean_absolute_difference_as_percent_of_the_mean_size": 0.7, "mean_absolute_difference_in_changes_between_members_as_percent_of_their_mean_size": 3.7}, "CCSD(T) against ωB97M-V": {"on_each_member's_sign": {"agree": 3, "disagree": 0}, "on_each_pair's_order": {"agree": 3, "disagree": 0}, "mean_difference": 0.0867, "mean_absolute_difference_as_percent_of_the_mean_size": 0.9, "mean_absolute_difference_in_changes_between_members_as_percent_of_their_mean_size": 3.7}}}, {"quantity": "the threshold at 0 K of dissociative attachment, with the electron on what remains, in eV", "methods_and_checks": ["A threshold is the least energy that an electron has to bring for the parts at rest, with no barrier or resonance calculated, and a negative one means that the step gives out energy. Single points in PySCF, in a triple-zeta basis with diffuse functions (quadruple zeta for CCSD(T)), on ωB97X-D3(BJ) structures, with a shared spin–orbit shift and, unless the value is vertical, zero-point energy. A member may never have been made. Each ion has the lowest form that any start reached. Other isomers weren't searched for, and may lie lower. Thresholds of attachment aren't checked against measurements."], "members": [{"member": "e⁻ + SnEt3 → SnEt2⁻ + C2H5", "ωB97M-V": 0.73, "PBE0-D3(BJ)": 0.66, "r²SCAN-D4": 0.48, "B2GP-PLYP-D3(BJ)": 0.67, "CCSD(T)": 0.69}, {"member": "e⁻ + SnEt2Cl → SnEtCl⁻ + C2H5", "ωB97M-V": 0.01, "PBE0-D3(BJ)": -0.01, "r²SCAN-D4": -0.16, "B2GP-PLYP-D3(BJ)": -0.02, "CCSD(T)": 0.0}, {"member": "e⁻ + SnEtCl2 → SnCl2⁻ + C2H5", "ωB97M-V": -0.73, "PBE0-D3(BJ)": -0.73, "r²SCAN-D4": -0.84, "B2GP-PLYP-D3(BJ)": -0.75, "CCSD(T)": -0.73}], "agreement": {"margin": 0.05, "all methods": {"on_each_member's_sign": {"agree": 2, "disagree": 0, "too_close_to_tell": 1}, "on_each_pair's_order": {"agree": 3, "disagree": 0}}, "PBE0-D3(BJ) against ωB97M-V": {"on_each_member's_sign": {"agree": 2, "disagree": 0, "too_close_to_tell": 1}, "on_each_pair's_order": {"agree": 3, "disagree": 0}, "mean_difference": -0.03, "mean_absolute_difference_as_percent_of_the_mean_size": 6.1, "mean_absolute_difference_in_changes_between_members_as_percent_of_their_mean_size": 4.8}, "r²SCAN-D4 against ωB97M-V": {"on_each_member's_sign": {"agree": 2, "disagree": 0, "too_close_to_tell": 1}, "on_each_pair's_order": {"agree": 3, "disagree": 0}, "mean_difference": -0.177, "mean_absolute_difference_as_percent_of_the_mean_size": 36.1, "mean_absolute_difference_in_changes_between_members_as_percent_of_their_mean_size": 9.6}, "B2GP-PLYP-D3(BJ) against ωB97M-V": {"on_each_member's_sign": {"agree": 2, "disagree": 0, "too_close_to_tell": 1}, "on_each_pair's_order": {"agree": 3, "disagree": 0}, "mean_difference": -0.0367, "mean_absolute_difference_as_percent_of_the_mean_size": 7.5, "mean_absolute_difference_in_changes_between_members_as_percent_of_their_mean_size": 2.7}, "CCSD(T) against ωB97M-V": {"on_each_member's_sign": {"agree": 2, "disagree": 0, "too_close_to_tell": 1}, "on_each_pair's_order": {"agree": 3, "disagree": 0}, "mean_difference": -0.0167, "mean_absolute_difference_as_percent_of_the_mean_size": 3.4, "mean_absolute_difference_in_changes_between_members_as_percent_of_their_mean_size": 2.7}}}]}